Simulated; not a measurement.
{"formula": "C12H20CuN12Na2O18", "space_group": "P-1", "property": "band gap", "method": {"name": "HSE06, without phonons or spin–orbit coupling", "program": "dft", "known_error": "In our tests on nine magnetic oxides of copper, HSE06's gap was always wider than the measured one, by 1.4 eV on average."}, "notes": ["The least direct gap is taken within one spin.", "Excitations within a partly filled d shell can absorb light far below this gap.", "Coordinates of k are in the reciprocal axes of the conventional cell.", "The remaining notes are on the crystal's structure and ground state.", "r²SCAN binds monovalent Cu in oxides too weakly against divalent Cu and the metal, by about 0.1 eV for each Cu atom in our test against measurement. So it makes Cu₂O unstable against CuO and Cu, though the real one is stable.", "r²SCAN+rVV10 can choose the wrong magnetic order, or give one to a crystal that really has none."], "caution": "The crystal's structure or ground state is in some doubt; see the notes after the results.", "structure": {"cell": {"a": 6.538, "b": 10.339, "c": 10.349, "alpha": 61.78, "beta": 82.72, "gamma": 72.6}, "sites": [["Na", "2i", 0.2397, 0.4728, 0.5968], ["Cu", "1a", 0, 0, 0], ["C", "2i", 0.0526, 0.6703, 0.8022], ["C", "2i", 0.1034, 0.0859, 0.1984], ["C", "2i", 0.1012, 0.7091, 0.008], ["C", "2i", 0.3233, 0.9347, 0.6084], ["C", "2i", 0.4711, 0.2685, 0.1898], ["C", "2i", 0.4835, 0.6945, 0.6031], ["O", "2i", 0.004, 0.328, 0.6053], ["O", "2i", 0.0861, 0.5884, 0.7425], ["O", "2i", 0.1823, 0.6575, 0.1307], ["O", "2i", 0.2106, 0.9508, 0.2628], ["O", "2i", 0.2091, 0.0687, 0.5432], ["O", "2i", 0.2801, 0.0076, 0.9141], ["O", "2i", 0.3952, 0.3273, 0.0634], ["O", "2i", 0.4257, 0.2563, 0.8192], ["O", "2i", 0.4876, 0.3873, 0.4569], ["N", "2i", 0.0163, 0.1445, 0.064], ["N", "2i", 0.0647, 0.18, 0.2635], ["N", "2i", 0.1313, 0.6189, 0.9396], ["N", "2i", 0.3601, 0.8418, 0.5417], ["N", "2i", 0.4093, 0.8773, 0.7425], ["N", "2i", 0.4313, 0.3565, 0.2621], ["H", "2i", 0.0629, 0.6958, 0.2998], ["H", "2i", 0.0643, 0.2313, 0.6024], ["H", "2i", 0.1225, 0.1363, 0.3695], ["H", "2i", 0.2292, 0.5076, 0.9895], ["H", "2i", 0.3242, 0.1017, 0.8827], ["H", "2i", 0.2975, 0.8846, 0.4375], ["H", "2i", 0.3328, 0.9653, 0.8414], ["H", "2i", 0.3385, 0.4687, 0.2117], ["H", "2i", 0.4394, 0.2715, 0.9036], ["H", "2i", 0.4303, 0.7952, 0.1968]], "relaxed_in": "r²SCAN+rVV10", "starting_structure": "a measured one from the Crystallography Open Database"}, "values": {"band_gap_eV": 4.53, "gap_type": "between opposite spins", "valence_top_at": "zone-boundary point k = (0.5, 0.5, 0.5)", "conduction_bottom_at": "Γ", "least_direct_gap_eV": 4.85, "least_direct_gap_at": "zone-boundary point k = (0.5, 0.5, 0.5)", "sizes_of_the_largest_moments_within_atomic_spheres_μB": {"Cu": 0.74}}, "ground_state": {"method": "r²SCAN+rVV10", "program": "dft", "energy_above_hull_meV_per_atom": 18, "band_gap_eV": 2.06, "magnetic_order": "ferromagnetic", "kind_of_order_is_decided_in_this_method": false}, "notes_on_the_results": {"notes": ["The valence top is in the majority spin, and the conduction bottom in the other.", "The remaining notes are on the crystal's structure and ground state.", "Its volume ends 6% smaller than in the measured structure from which it began. The calculation leaves out thermal and zero-point expansion.", "The magnetic order is undecided, since the lowest states are too close to rank with confidence."]}, "run_times": {"this_property": ["HSE06 single point with band energies (65 atoms, 12 k-points, bands at 5 k-points, spin-polarised): 75 s on 32 vCPUs (AMD EPYC)."]}}